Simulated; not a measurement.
{"formula": "CaZnGa2", "space_group": "Cmcm", "property": "plasma frequency and Fermi velocity", "method": {"name": "r²SCAN", "program": "The DFT code and BoltzTraP2 26.3.1", "known_error": "In our tests on 28 metals, its plasma frequencies missed the measured ones by 13% in the median and were mostly too high, most of all in the magnets Fe and FeSn, at 1.7 and 2.6 times the measured."}, "notes": ["BoltzTraP2 interpolated the bands from 561 irreducible k-points. The sums over the Fermi surface are at 300 K, without spin–orbit coupling. The plasma frequency is Drude's, unscreened. All electrons are taken to have one mean free path λ, which isn't calculated. Correlations that make electrons heavier are left out."], "values": {"plasma_frequency_eV": 4.41, "rms_fermi_velocity_1e5_m_per_s": 6.52, "resistivity_times_mean_free_path_1e-16_ohm_m2": 17.6, "lowest_plasma_frequency_eV": 4.23, "highest_plasma_frequency_eV": 4.55, "resistivity_times_mean_free_path_along_best_axis_1e-16_ohm_m2": 16.7, "resistivity_times_mean_free_path_along_worst_axis_1e-16_ohm_m2": 18.7}, "structure": {"cell": {"a": 4.433, "b": 10.433, "c": 6.657}, "sites": [["Ca", "4c", 0, 0.0883, 0.25], ["Zn", "4c", 0, 0.7939, 0.25], ["Ga", "8f", 0, 0.3765, 0.055]], "relaxed_in": "r²SCAN", "starting_structure": "a calculated one from the Alexandria database"}, "ground_state": {"method": "r²SCAN", "program": "dft", "energy_above_hull_meV_per_atom": 74, "magnetic_order": "none"}, "notes_on_the_results": {"notes": ["The plasma frequency is 4.55 eV along b, 4.45 along c and 4.23 along a, with a root mean square of 4.41. On their own k-mesh, these sums have 0.34 states per eV and atom at the Fermi level.", "The resistivity times λ is 16.7 × 10⁻¹⁶ Ω m² along c, 17.4 along b and 18.7 along a, with a harmonic mean of 17.6."]}, "run_times": {"this_property": ["r²SCAN single point with band energies (8 atoms, 300 k-points, bands at 102 k-points): 19 s on 4 vCPUs (AMD EPYC).", "r²SCAN single point with band energies, 4 runs (8 atoms, 300 k-points): from 9 s (bands at 240 k-points) to 15 s (bands at 320 k-points) on 16 vCPUs (AMD EPYC), summing to 48 s.", "BoltzTraP2, band interpolation and Boltzmann transport, 3 runs (8 atoms, 5 bands): from 7 s (102 irreducible k-points) to 8 s (561 irreducible k-points) on 4 vCPUs (AMD EPYC), summing to 22 s.", "Together these used 16 vCPU-minutes."]}}